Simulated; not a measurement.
{"formula": "V2OF5", "space_group": "P1", "property": "relaxed structure and formation energy", "method": {"name": "r²SCAN+U (U = 1 eV on V)", "program": "dft", "known_error": "On oxides and halides with a U in our tests, it missed measured formation enthalpies by 0.03 eV per atom and volumes by 1% on average. Its competing phases and elements may have used any of our builds. Put on one zero, their energies agreed within 0.13 meV per atom in nine of ten, but about one magnetic run in fifty ended in another state."}, "notes": ["DFT took every step of the relaxation. No distortion of lower symmetry was looked for, except any that an order of spins or orbitals brings, so the crystal may be unstable against one.", "The hull is built from a list of measured and predicted phases of these elements, in the same method. Most of those were relaxed by a learned potential and then loosely by DFT, which in a few left the potential's cell as it was.", "The energies of the metals with a U, and of O₂, F₂ and Cl₂, each have a shift that is fitted to measured formation enthalpies.", "In our tests on fluorides of Cr and Co, the method favoured the metal's higher valence by about 0.2 eV per metal atom, which bears on the energy above the hull.", "A label such as V1 counts that element's sites, in the structure's order.", "The formation energy is relative to V's fitted energy, O₂'s fitted energy and F₂'s fitted energy.", "In our tests on five chlorides and bromides, the gap in r²SCAN with a U was up to 1.5 eV too narrow. We have tested no fluoride, whose gap may be several eV too narrow.", "r²SCAN+U can choose the wrong magnetic order, or give one to a crystal that really has none."], "caution": "Some of these results are doubtful; see the notes after them.", "structure": {"cell": {"a": 5.137, "b": 5.326, "c": 12.572, "alpha": 88.12, "beta": 89.51, "gamma": 61.28}, "sites": [["V", "1a", 0, 0, 0], ["V", "1a", 0.0073, 0.0062, 0.4883], ["V", "1a", 0.2976, 0.3724, 0.1596], ["V", "1a", 0.3248, 0.3466, 0.6648], ["V", "1a", 0.6417, 0.6897, 0.333], ["V", "1a", 0.6885, 0.6628, 0.821], ["O", "1a", 0.0941, 0.656, 0.0844], ["O", "1a", 0.2467, 0.8818, 0.3903], ["O", "1a", 0.9312, 0.5388, 0.7254], ["F", "1a", 0.064, 0.4758, 0.2861], ["F", "1a", 0.1288, 0.1323, 0.1195], ["F", "1a", 0.1874, 0.2234, 0.5468], ["F", "1a", 0.2582, 0.685, 0.5854], ["F", "1a", 0.387, 0.8237, 0.9413], ["F", "1a", 0.3938, 0.0069, 0.7453], ["F", "1a", 0.4619, 0.4734, 0.7838], ["F", "1a", 0.542, 0.5281, 0.2167], ["F", "1a", 0.5826, 0.0137, 0.2486], ["F", "1a", 0.6034, 0.1868, 0.0534], ["F", "1a", 0.7106, 0.3528, 0.4174], ["F", "1a", 0.7364, 0.1431, 0.6116], ["F", "1a", 0.7777, 0.8183, 0.4513], ["F", "1a", 0.8486, 0.8959, 0.8807], ["F", "1a", 0.9141, 0.3657, 0.9243]], "relaxed_in": "r²SCAN+U (U = 1 eV on V)", "before_relaxation": {"source": "a calculated one from the Materials Project", "space_group": "P1", "cell": {"a": 5.108, "b": 5.313, "c": 12.518, "alpha": 87.88, "beta": 89.35, "gamma": 61.35}, "sites": [["V", "1a", 0, 0, 0], ["V", "1a", 0.0047, 0.0122, 0.488], ["V", "1a", 0.2966, 0.3765, 0.1593], ["V", "1a", 0.3208, 0.3525, 0.6643], ["V", "1a", 0.635, 0.6983, 0.3322], ["V", "1a", 0.6892, 0.6653, 0.8212], ["O", "1a", 0.089, 0.6682, 0.0816], ["O", "1a", 0.2536, 0.8834, 0.3878], ["O", "1a", 0.9415, 0.5363, 0.7237], ["F", "1a", 0.0598, 0.4834, 0.2864], ["F", "1a", 0.1255, 0.1366, 0.1191], ["F", "1a", 0.191, 0.2288, 0.5445], ["F", "1a", 0.2638, 0.6872, 0.5844], ["F", "1a", 0.391, 0.8277, 0.9418], ["F", "1a", 0.395, 0.0072, 0.7428], ["F", "1a", 0.4646, 0.4725, 0.7836], ["F", "1a", 0.5405, 0.5396, 0.2137], ["F", "1a", 0.5855, 0.0217, 0.2473], ["F", "1a", 0.6006, 0.196, 0.05], ["F", "1a", 0.7066, 0.3563, 0.4147], ["F", "1a", 0.7369, 0.1472, 0.6122], ["F", "1a", 0.7775, 0.8203, 0.4509], ["F", "1a", 0.8555, 0.8995, 0.8784], ["F", "1a", 0.9211, 0.365, 0.9246]]}}, "values": {"formation_energy_eV_per_atom": -3.039, "energy_above_hull_meV_per_atom": 0, "band_gap_eV": 1.34, "gap_is_direct": false, "least_direct_gap_eV": 1.39, "density_g_per_cm3": 3.52, "volume_Å3_per_atom": 12.56, "magnetic_order": "ferromagnetic", "kind_of_order_is_decided_in_this_method": false, "net_moment_μB_per_formula_unit": 3.0, "dimensions_of_bonding": 3, "is_polar": true, "nearest_neighbours_Å": {"V–O": 1.63, "V–F": 1.89}, "neighbours": {"V1, V4 and V5": "5 F at 1.89 to 2.00 Å and 1 O at 1.93 to 1.94 Å [VF₅O octahedron, angles 87 to 96°]", "V2, V3 and V6": "1 O at 1.63 to 1.65 Å and 5 F at 1.91 to 2.06 Å [VOF₅ octahedron, uneven bonds, angles 81 to 99°]", "O1, O2 and O3": "2 V (1 at 1.63 to 1.65 and 1 at 1.93 to 1.94 Å) (153 to 157° apart)", "F1, F2, F3, F4, F5, F6, F7, F8, F9, F10, F11, F12, F13, F14 and F15": "2 V at 1.89 to 2.06 Å (141 to 156° apart)"}, "shortest_distances_of_other_pairs_Å": {"V–V": 3.48}, "lowest_mixture_of_other_formulas": [{"formula": "V4OF11", "space_group": "C2", "share_of_atoms": 0.5, "formation_energy_eV_per_atom": -3.117, "structure_is_from": "the Materials Project"}, {"formula": "V4O3F9", "space_group": "P1", "share_of_atoms": 0.5, "formation_energy_eV_per_atom": -2.96, "structure_is_from": "the Materials Project"}], "energy_above_that_mixture_meV_per_atom": -1}, "notes_on_the_results": {"notes": ["The lowest orders that were compared lie within 1 meV per magnetic atom of each other, so in this method the crystal would order only below about 10 K, if at all, unless other pairs of spins couple more strongly.", "Through its 1 O and 5 F, each V shares corners with 6 V (V–O/F–V 141 to 157°).", "Started from a learned potential's guess instead, DFT ends with 1 of the 24 atoms over 0.15 Å from the places that are given, by up to 0.20 Å for O, and with other spins. That is 36 meV higher for all 24 atoms together, though on another k-mesh.", "Another structure of this formula, one from the Materials Project in space group P3_2, lies 1 meV per atom below the crystal, which counts as a tie, and has nearly the same volume.", "The magnetic order is undecided, since the lowest states are too close to rank with confidence.", "The gap depends on the order: in r²SCAN+U and on the same k-points, another state, with a net moment of 1.0 μB per formula unit, has a gap that is 0.12 eV wider.", "Occupations of the d shells' natural orbitals, out of 1 for each spin, with U = 1 eV on V: V1, majority 0.94 × 2, 0.22, 0.20, 0.14 and minority 0.19, 0.18, 0.09, 0.08, 0.07; V2, majority 0.98, 0.37 × 2, 0.30, 0.19 and minority 0.28, 0.18, 0.17 × 2, 0.07; V3, majority 0.98, 0.37, 0.36, 0.30, 0.19 and minority 0.28, 0.18 × 2, 0.17, 0.07; V4, majority 0.95, 0.94, 0.22, 0.20, 0.14 and minority 0.19, 0.18, 0.09, 0.07 × 2. Other sites are left out.", "The electrons with a U may settle in several states, and this is the lowest that a search found in this cell.", "The band gap is indirect, from a point near k = (0.23, −0.23, 0.24) to the zone-boundary point k = (0, 0, 0.5). Both edges of the gap belong to the majority spin. The least direct gap within one spin lies at a point near k = (0.28, −0.03, 0.05). Here k is in the reciprocal axes of the conventional cell."]}, "run_times": {"relaxation_and_ground_state": ["The learned potential PET-OMat, first guess at the structure, which DFT may not use (24 atoms): 15 s on 4 vCPUs (AMD EPYC).", "r²SCAN+U single point, 123 runs (spin-polarised): from 10 s (24 atoms, 24 k-points, light settings) to 3.5 min (48 atoms, 64 k-points) on 16 vCPUs (AMD EPYC), summing to 75 min.", "r²SCAN+U single point, 2 runs (24 atoms, 40 k-points, light settings): 29 to 32 s each on 4 vCPUs (AMD EPYC).", "r²SCAN+U search for the lowest filling of the orbitals, 4 runs (24 atoms, spin-polarised, light settings): from 53 s (12 k-points) to 14 min (9 k-points) on 4 vCPUs (AMD EPYC), summing to 20 min.", "r²SCAN+U relaxation, 18 runs (spin-polarised): from 32 s (24 atoms, 24 k-points, 6 steps) to 5.3 min (48 atoms, 25 k-points, 12 steps) on 16 vCPUs, summing to 34 min.", "r²SCAN+U single point with band energies, 3 runs (24 atoms, 140 k-points, spin-polarised): from 52 s (bands at 15 k-points) to 79 s (bands at 132 k-points) on 16 vCPUs (AMD EPYC), summing to 3.4 min.", "Together these used 31 vCPU-hours."]}}